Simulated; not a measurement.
{"formula": "ZrNb3Fe8", "space_group": "R3m", "property": "orbital make-up of the electronic states", "method": {"name": "r²SCAN, with Löwdin's projections of the states", "program": "our DFT code", "known_error": "In our tests on 61 crystals, our DFT code and VASP agreed within 0.05 eV on a centre and 1 point on a share nine times in ten, but another choice of orbitals often changes a share by 10 to 60% of itself, and typically moves a centre by 0.1 eV, or by 0.3 for an early metal's d and 0.7 for a metal's p."}, "notes": ["Our DFT code projects the states on free atoms' orbitals, made orthogonal by Löwdin's method, and our own script averages over energy, so counts and shares are approximate.", "A shell's centre is the mean energy of the middle 80% of its filled states, over all its element's atoms, and its marks are the means around their 10% and 90% points. Its count includes its share of the bonds, so a formally empty shell has one too.", "Energies are from the Fermi level, and states are counted down to −12 eV, or −17 for Zr 4d and Nb 4d. A shell may have gaps between its marks, so its centre is a mean and needn't be a level. Weight in a distant band can pull a mark far out, and the centre too.", "Densities of states are of both spins, and are converged to about 5%, except beside narrow peaks and in dips. Those at the Fermi level are averaged over about 0.1 eV, so beside a steep edge they take in its tail.", "The rest of the states lies in shells that aren't named, such as most elements' outer s, or in no orbital, as between the atoms. Most metals' empty p shells aren't projected on, so their neighbours' counts and shares take in part of that weight.", "The remaining notes are on the crystal's structure and ground state.", "r²SCAN puts the magnetic metals Cr, Fe and Co too low in energy beside many of their compounds, so one that has been made can seem unstable, most of all where that element is among its competing phases.", "A non-collinear magnetic order, of which none was calculated, may be lower.", "r²SCAN can give a metal moments that are too large, or that the real one lacks, and can choose the wrong order."], "structure": {"cell": {"a": 4.912, "c": 24.093}, "sites": [["Zr", "3a", 0, 0, 0], ["Nb", "3a", 0, 0, 0.1275], ["Nb", "3a", 0, 0, 0.4989], ["Nb", "3a", 0, 0, 0.6206], ["Fe", "3a", 0, 0, 0.3117], ["Fe", "3a", 0, 0, 0.8122], ["Fe", "9b", 0.1667, 0.8333, 0.3959], ["Fe", "9b", 0.1667, 0.8333, 0.895]], "relaxed_in": "r²SCAN", "starting_structure": "a calculated one from the Alexandria database"}, "values": {"filled_shells": {"Zr 4d": {"electrons_per_atom": 3.2, "centre_eV": -2.48, "lower_mark_eV": -4.7, "upper_mark_eV": -0.7}, "Nb 4d": {"electrons_per_atom": 4.3, "centre_eV": -2.24, "lower_mark_eV": -4.5, "upper_mark_eV": -0.3}, "Fe 3d": {"electrons_per_atom": 6.7, "centre_eV": -2.64, "lower_mark_eV": -4.4, "upper_mark_eV": -1.0}}, "states_at_the_fermi_level_per_eV_per_atom": 0.85, "mean_states_per_eV_per_atom_in_ranges_from_the_fermi_level": {"−1.5 to 0 eV": 1.11, "−0.3 to 0 eV": 0.93, "0 to 0.3 eV": 0.78, "0 to 1.5 eV": 1.0}, "shares_at_the_fermi_level_percent": {"Fe 3d": 43, "Nb 4d": 39, "Zr 4d": 6, "the rest": 12}, "states_at_the_fermi_level_per_eV_per_atom_of_its_element": {"Zr 4d": 0.62, "Nb 4d": 1.33, "Fe 3d": 0.55}}, "ground_state": {"method": "r²SCAN", "program": "our DFT code", "energy_above_hull_meV_per_atom": 19, "magnetic_order": "ferrimagnetic"}, "notes_on_the_results": {"notes": ["Within 1.5 eV of the Fermi level the density of states, per eV and atom and averaged over about 0.1 eV, is highest (1.86) at −1.20 eV. It stays above half of that from −2.73 to −0.83 eV, which reaches beyond those 1.5 eV. Within 1.5 eV of the Fermi level it is lowest (0.42) at −0.60 eV."]}, "run_times": {"this_property": ["Our DFT code, r²SCAN single point with density of states (12 atoms, 9×9×9 k-mesh, 16×16×16 k-mesh for the density of states, spin-polarised): 3.3 min on 16 vCPUs (AMD EPYC)."]}}